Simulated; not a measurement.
{"formula": "Ca2Zn2Al3", "space_group": "C2/m", "property": "plasma frequency and Fermi velocity", "method": {"name": "r²SCAN", "program": "The DFT code and BoltzTraP2 26.3.1", "known_error": "In our tests on 28 metals, its plasma frequencies missed the measured ones by 13% in the median and were mostly too high, most of all in the magnets Fe and FeSn, at 1.7 and 2.6 times the measured."}, "notes": ["BoltzTraP2 interpolated the bands from 2871 irreducible k-points. The sums over the Fermi surface are at 300 K, without spin–orbit coupling. The plasma frequency is Drude's, unscreened. All electrons are taken to have one mean free path λ, which isn't calculated. Correlations that make electrons heavier are left out."], "values": {"plasma_frequency_eV": 4.6, "rms_fermi_velocity_1e5_m_per_s": 6.11, "resistivity_times_mean_free_path_1e-16_ohm_m2": 15.3, "lowest_plasma_frequency_eV": 4.05, "highest_plasma_frequency_eV": 5.07, "resistivity_times_mean_free_path_along_best_axis_1e-16_ohm_m2": 12.3, "resistivity_times_mean_free_path_along_worst_axis_1e-16_ohm_m2": 20.2}, "structure": {"cell": {"a": 10.808, "b": 4.304, "c": 6.932, "beta": 116.57}, "sites": [["Ca", "4i", 0.3476, 0, 0.221], ["Zn", "4i", 0.3578, 0, 0.7545], ["Al", "2a", 0, 0, 0], ["Al", "4i", 0.1004, 0, 0.4281]], "relaxed_in": "r²SCAN", "starting_structure": "a calculated one from the Alexandria database"}, "ground_state": {"method": "r²SCAN", "program": "dft", "energy_above_hull_meV_per_atom": 71, "magnetic_order": "none"}, "notes_on_the_results": {"notes": ["The plasma frequency is 5.07 eV at 16° from [101], 4.61 along b and 4.05 at 11° from [10−1], with a root mean square of 4.60. On their own k-mesh, these sums have 0.45 states per eV and atom at the Fermi level.", "The resistivity times λ is 12.3 × 10⁻¹⁶ Ω m² at 18° from [101], 15.2 along b and 20.2 at 9° from [10−1], with a harmonic mean of 15.3."]}, "run_times": {"this_property": ["r²SCAN single point with band energies, 7 runs (7 atoms, 300 k-points): from 7 s (bands at 144 k-points) to 23 s (bands at 2,871 k-points) on 16 vCPUs (AMD EPYC), summing to 80 s.", "BoltzTraP2, band interpolation and Boltzmann transport, 4 runs (7 atoms): from 7 s (4 bands, 144 irreducible k-points) to 57 s (5 bands, 2,871 irreducible k-points) on 4 vCPUs (AMD EPYC), summing to 88 s.", "Together these used 27 vCPU-minutes."]}}